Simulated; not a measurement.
{"formula": "AlPS4", "space_group": "I222", "property": "piezoelectric response", "method": {"name": "r²SCAN+rVV10, from the Berry phases and stresses of strained cells, the Born charges and the vibrations at Γ, at 0 K, with the response to a field in r²SCAN", "program": "dft", "known_error": "In our tests of r²SCAN on three crystals like wurtzite, d₃₃ was 2 to 20% from the measured one, and a soft crystal's coefficients, or those whose electrons' and atoms' parts largely cancel, can be much further off."}, "notes": ["The coefficients are the independent ones of one domain, in Voigt's notation, with x along a and y in the plane of a and b. e is for a held strain, and d for a free crystal. Both change sign in the inverted crystal.", "The remaining notes are on the crystal's structure and ground state.", "The gap in r²SCAN+rVV10 is typically 20 to 30% too narrow, by our tests."], "caution": "Some of these results are doubtful; see the notes after them.", "values": {"largest_longitudinal_e_C_per_m2": 0.04, "largest_longitudinal_d_pC_per_N": null, "largest_shear_d_pC_per_N": null, "size_of_hydrostatic_d_pC_per_N": 0.0, "largest_longitudinal_g_mV_m_per_N": null, "largest_thickness_coupling_k2_percent": 0.2, "largest_shear_thickness_coupling_k2_percent": 1.3, "largest_clamped_film_e31f_C_per_m2": 0.12, "largest_harvesting_figure_GPa": 0.43, "e_C_per_m2": {"e14": 0.0, "e25": -0.06, "e36": -0.04}, "d_pC_per_N": null, "elastic_constants_GPa": {"C11": 131, "C12": 0.2, "C13": 8.2, "C22": 13.7, "C23": 10.9, "C33": 15.0, "C44": 10.0, "C55": 8.2, "C66": 2.3}}, "structure": {"cell": {"a": 5.652, "b": 5.681, "c": 9.124}, "sites": [["Al", "2a", 0, 0, 0], ["P", "2b", 0.5, 0, 0], ["S", "8k", 0.2233, 0.2941, 0.3765]], "relaxed_in": "r²SCAN+rVV10", "starting_structure": "a calculated one from the Materials Project"}, "ground_state": {"method": "r²SCAN+rVV10", "program": "dft", "energy_above_hull_meV_per_atom": 10, "magnetic_order": "none"}, "notes_on_the_results": {"notes": ["Strain coefficients, for a free crystal, as calculated but too unsure to count: d₁₄ = −0.4, d₂₅ = −6.8 and d₃₆ = −16.6 pC/N.", "The longitudinal e is largest in size along (x, y, z) = (0.58, 0.58, 0.58), at −0.04 C/m². Of that, −0.10 comes from the electrons with the atoms held, and +0.06 from the atoms' shifts, to which the vibration at 590 cm⁻¹ (46% P, 30% S and 23% Al, by kinetic energy) gives +0.05.", "A plate's most nearly longitudinal thickness vibration has a coupling k² of up to 0.2%, with the plate's normal along (x, y, z) = (0.37, 0.71, 0.60). Along it, the static permittivity with the cell held is 4.5, and the stiffness against stretching is 22 GPa. A shear thickness vibration's k² is up to 1.3%, with the normal along (x, y, z) = (0.00, 0.82, 0.58). Its motion is along (x, y, z) = (1.00, 0.00, 0.00), with an e of 0.04 C/m² in size and a stiffness at zero field of 4.2 GPa. The static permittivity along that normal is 4.0.", "In a film that its substrate holds in the plane, the transverse coefficient e₃₁,f, which is the charge on its faces for a stretch in the plane, is up to 0.12 C/m² in size, with the film's normal along (x, y, z) = (0.19, 0.82, 0.55). With that normal, e₃₁,f is +0.12 C/m² for a stretch along (x, y, z) = (0.98, −0.09, −0.20), against +0.01 for one across that. Of the +0.12, +0.23 comes from the electrons with the atoms held, and −0.11 from the atoms' shifts, to which the vibration at 570 cm⁻¹ (51% P and 41% S, by kinetic energy) gives −0.15. The harvesting figure e₃₁,f²/ε is up to 0.43 GPa, with the normal along (x, y, z) = (0.18, 0.83, 0.53), where the film's relative permittivity is 4.1.", "The strain coefficients d are too unsure to count one by one, since together they would change by more than a quarter with C₁₁, C₂₂, … C₆₆ each 1 GPa stiffer and the vibrations stiffer by their likely error. Most of that change comes from the elastic constants. So stiffened, the largest longitudinal d would be 3.3 pC/N, a plate's largest voltage coefficient g would be 74.1 mV m/N and the largest shear coefficient would be 11.0 pC/N. The crystal isn't polar, so an equal pressure on all sides gives no polarisation.", "No total e here reaches 0.1 C/m², and two programs' values can differ by 0.02 C/m², so e and the figures that follow from it are rough.", "Those oversensitive figures came out as follows: the largest longitudinal d 4.6 pC/N, a plate's largest g 101.6 mV m/N and the largest shear coefficient 16.6 pC/N.", "The remaining notes are on the crystal's structure and ground state.", "The crystal lies 10 meV per atom above another structure of this formula, one built by analogy with a form of GaPS₄, in space group P2_1/c."]}, "run_times": {"this_property": ["r²SCAN+rVV10 finite-difference Γ-point phonons with their ground state (6 atoms, 5×5×5 k-mesh): 33 s on 16 vCPUs (AMD EPYC).", "r²SCAN DFPT permittivity and Born charges with their ground state (6 atoms, 5×5×5 k-mesh, further k-points of its own for the field's response): 6 s on 16 vCPUs (AMD EPYC).", "r²SCAN+rVV10 single point with Berry-phase polarisation, 7 runs (6 atoms, 5×5×5 k-mesh): 6 to 9 s each on 4 vCPUs (AMD EPYC), summing to 54 s.", "Together these used 14 vCPU-minutes."]}}